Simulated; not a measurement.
{"formula": "La4SiPTe2", "space_group": "P2/m", "property": "orbital make-up of the electronic states", "method": {"name": "r²SCAN+rVV10, with Löwdin's projections of the states", "program": "our DFT code", "known_error": "In our tests on 61 crystals, our DFT code and VASP agreed within 0.05 eV on a centre and 1 point on a share nine times in ten, but another choice of orbitals often changes a share by 10 to 60% of itself, and typically moves a centre by 0.1 eV, or by 0.3 for an early metal's d and 0.7 for a metal's p."}, "notes": ["Our DFT code projects the states on free atoms' orbitals, made orthogonal by Löwdin's method, and our own script averages over energy, so counts and shares are approximate.", "A shell's centre is the mean energy of the middle 80% of its filled states, over all its element's atoms, and its marks are the means around their 10% and 90% points. Its count includes its share of the bonds, so a formally empty shell has one too.", "Densities of states are of both spins, and are converged to about 5%, except beside narrow peaks and in dips. Those at the Fermi level are averaged over about 0.1 eV, so beside a steep edge they take in its tail.", "The rest of the states lies in shells that aren't named, such as most elements' outer s, or in no orbital, as between the atoms. Most metals' empty p shells aren't projected on, so their neighbours' counts and shares take in part of that weight.", "The d shell of La is wide enough to take in part of the neighbours' states, so its weight in the filled states and at the Fermi level can be too high.", "The f shell of La is empty in the free atom, so its count is mixed in from other states, and its weight in the filled states and at the Fermi level depends much on the projection.", "These states are calculated without spin–orbit coupling, which would split Te 5p."], "values": {"filled_shells": {"La 5d": {"electrons_per_atom": 2.0, "centre_eV": null, "lower_mark_eV": null, "upper_mark_eV": -0.7}, "La 4f": {"electrons_per_atom": 0.2, "centre_eV": -2.01, "lower_mark_eV": -4.8, "upper_mark_eV": -0.6}, "Si 3p": {"electrons_per_atom": 3.0, "centre_eV": -1.29, "lower_mark_eV": -2.0, "upper_mark_eV": -1.0}, "P 3p": {"electrons_per_atom": 3.8, "centre_eV": -2.48, "lower_mark_eV": -3.3, "upper_mark_eV": -2.1}, "Te 5s": {"electrons_per_atom": 1.6, "centre_eV": -11.69, "lower_mark_eV": -11.8, "upper_mark_eV": -11.5}, "Te 5p": {"electrons_per_atom": 4.4, "centre_eV": -3.42, "lower_mark_eV": -4.2, "upper_mark_eV": -2.3}}, "states_at_the_fermi_level_per_eV_per_atom": 0.32, "mean_states_per_eV_per_atom_in_ranges_from_the_fermi_level": {"−1.5 to 0 eV": 0.53, "−0.3 to 0 eV": 0.25, "0 to 0.3 eV": 0.44, "0 to 1.5 eV": 0.68}, "shares_at_the_fermi_level_percent": {"La 5d": 76, "La 4f": 9, "Te 5p": 5, "Si 3p": 5, "P 3p": 2, "the rest": 4}, "states_at_the_fermi_level_per_eV_per_atom_of_its_element": {"La 5d": 0.48, "La 4f": 0.057, "Si 3p": 0.12, "P 3p": 0.044, "Te 5s": 0.001, "Te 5p": 0.06}}, "structure": {"cell": {"a": 7.645, "b": 4.42, "c": 7.864, "beta": 108.89}, "sites": [["La", "2m", 0.2607, 0, 0.7802], ["La", "2n", 0.2414, 0.5, 0.2228], ["Si", "1a", 0, 0, 0], ["P", "1e", 0.5, 0.5, 0], ["Te", "1f", 0, 0.5, 0.5], ["Te", "1g", 0.5, 0, 0.5]], "relaxed_in": "r²SCAN+rVV10", "starting_structure": "a calculated one from the Alexandria database"}, "ground_state": {"method": "r²SCAN+rVV10", "program": "our DFT code", "energy_above_hull_meV_per_atom": 1, "magnetic_order": "none"}, "notes_on_the_results": {"notes": ["Part of La 5d lies far down, among the s bands, which pull its lower mark down to −7.6 eV, and can pull its centre too, which comes out at −2.64 eV, so neither is given as a value.", "Energies are from the Fermi level, and states are counted down to −12 eV, or −17 for La 5d, Si 3p, P 3p, Te 5s and Te 5p. A shell may have gaps between its marks, so its centre is a mean and needn't be a level. Weight in a distant band can pull a mark far out, and the centre too.", "Within 1.5 eV of the Fermi level the density of states, per eV and atom and averaged over about 0.1 eV, is highest (1.42) at −1.30 eV. It stays above half of that from −1.53 to −1.02 eV, which reaches beyond those 1.5 eV. Within 1.5 eV of the Fermi level it is lowest (0.066) at −0.70 eV."]}, "run_times": {"this_property": ["Our DFT code, r²SCAN+rVV10 single point with density of states (8 atoms, 200 k-points, 1,215-point k-mesh for the density of states): 37 s on 16 vCPUs (AMD EPYC)."]}}